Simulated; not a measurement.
{"formula": "Al2SiO4(OH)2", "space_group": "Pnma", "property": "a first look at the mean thermal expansion and, from orthorhombic up, each axis's", "method": {"name": "quasi-harmonic phonons in a learned potential, starting from the crystal as relaxed in r²SCAN", "program": "the learned potential PET-OMAD", "settings": {"potential": "PET-OMAD"}, "in_general": "The potential, not DFT, relaxes the crystal, whose phonons are calculated with it pulled and pushed. Grüneisen's relation gives the expansion, at the volume of 0 K. A potential's phonons can change erratically with strain. Which axis expands most is often wrong. The potential gives the forces and stresses. Our own scripts relax the crystal and take its compliance and force constants by finite differences, phonopy interpolates those, and the scripts sum over the modes.", "caveats": ["The real crystal has each H in one of two places at random. This is an ordered model of it."]}, "values": {"mean_linear_thermal_expansion_at_300_K_by_a_learned_potential_in_10⁻⁶/K": null, "mean_linear_thermal_expansion_from_300_to_1000_K_by_a_learned_potential_in_10⁻⁶/K": null, "mean_Grüneisen_parameter_at_300_K_by_a_learned_potential": null, "thermal_pressure_coefficient_at_300_K_by_a_learned_potential_in_MPa/K": null, "Reuss_bulk_modulus_at_300_K_by_a_learned_potential_in_GPa": null, "heat_capacity_at_constant_pressure_at_300_K_by_a_learned_potential_in_J/(K·mol_of_atoms)": null, "thermal_expansion_along_a_at_300_K_by_a_learned_potential_in_10⁻⁶/K": null, "thermal_expansion_along_b_at_300_K_by_a_learned_potential_in_10⁻⁶/K": null, "thermal_expansion_along_c_at_300_K_by_a_learned_potential_in_10⁻⁶/K": null}, "structure": {"cell": {"a": 8.957, "b": 8.529, "c": 4.669}, "sites": [["Al", "8d", 0.1299, 0.0807, 0.0955], ["H", "8d", 0.222, 0.1355, 0.5528], ["Si", "4c", 0.4391, 0.25, 0.8982], ["O", "4c", 0.0298, 0.25, 0.2957], ["O", "4c", 0.2544, 0.25, 0.9316], ["O", "8d", 0.0078, 0.5951, 0.2124], ["O", "8d", 0.2483, 0.5624, 0.907]], "relaxed_in": "r²SCAN", "starting_structure": "a calculated one from the Open Quantum Materials Database"}, "notes_on_the_results": {"notes": ["Thermal expansion, quasi-harmonic to first order, in the learned potential PET-OMAD, which learned PBEsol: not settled, since on a structure that the potential relaxed and DFT didn't, the crystal's phonons, averaged over its pulls and pushes, have an imaginary mode of 112i cm⁻¹ at q = (1/12, 1/12, 3/8), which has 79% of its kinetic energy on H. It may be unstable, or turn so under a slight strain, but a potential can also invent such a mode. Here q is in the reciprocal axes of the conventional cell."]}, "run_times": {"this_calculation": ["The learned potential PET-OMAD, relaxation (44 atoms): 17 s on 4 vCPUs (Intel Xeon).", "The learned potential PET-OMAD, relaxation, and quasi-harmonic phonons in supercells (44-atom unit cell): 6.8 min on 16 vCPUs (AMD EPYC).", "Together these used 1.8 vCPU-hours."]}}